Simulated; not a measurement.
{"formula": "TlAlSiO4", "space_group": "Pnma", "property": "point defect", "of": {"defect": "Ti on Al's site"}, "method": {"name": "DD-RSH-CAM supercell at one k-point, with the atoms held where r²SCAN left them after a search in PBEsol, and corrected for its size", "program": "Our DFT code for the hybrid's energies, with VASP 6.6.1 for the search and the defect's orbitals, our DFT code for the band gap and the permittivities, and pydefect 0.10.1 for the correction", "known_error": "Only four levels of V to Ni in semiconductors were checked, which were 0.5 eV from measured ones on average and up to 1.2. Those checks against measurement, and any on this hybrid's levels in the notes, took its energies from VASP, and weren't repeated with our DFT code's, which are used here."}, "notes": ["Charges from +1 to −1 were calculated, in a supercell of 56 atoms whose images lie 9.8 Å apart. There, at one mean-value k-point, away from Γ, VASP relaxed 13 defect structures with PBEsol, and then, with r²SCAN, the best at each charge that the defect held. A relaxation stops, often at its first step in the second functional, once it is predicted to gain under 4 meV more in the first or 8 meV in the second, and that gain is counted. One that runs out of steps may have up to 50 meV left. The size correction (after Kumagai and Oba) uses a static permittivity of 10 to 23 by axis.", "Where Ti has a partly filled d or f shell, its levels are less sure, since its structures and spins come from semilocal functionals, and a hybrid too can misplace such a shell.", "Only the nearest neighbours are listed, so longer bonds may be left out.", "In our tests on nine oxides of Zn, Cd or main-group metals, DD-RSH-CAM's gap was always wider than the measured one, by 0.7 eV on average. So this gap may be too wide, and levels may lie nearer one edge or both than is given.", "The remaining notes are on the crystal's structure and ground state.", "The gap in r²SCAN is typically 20 to 30% too narrow, by our tests.", "With spin–orbit coupling a gap in r²SCAN is usually too narrow, so it needn't be nearer the real one than the gap without."], "caution": "Some of these results are doubtful; see the notes after them.", "values": {"host_band_gap_eV": 6.31, "stable_charges": [1, 0], "further_charges_may_be_stable": true, "transition_levels": [{"charges": "+1/0", "above_valence_band_eV": 4.87, "below_conduction_band_eV": 1.45}]}, "structure": {"cell": {"a": 8.198, "b": 5.408, "c": 9.51}, "sites": [["Tl", "4c", 0.009, 0.25, 0.1834], ["Al", "4c", 0.3079, 0.25, 0.9124], ["Si", "4c", 0.2087, 0.25, 0.5731], ["O", "4c", 0.0148, 0.25, 0.562], ["O", "4c", 0.269, 0.25, 0.734], ["O", "8d", 0.2146, 0.5075, 0.9932]], "relaxed_in": "r²SCAN", "starting_structure": "a measured one from the Crystallography Open Database"}, "ground_state": {"method": "r²SCAN", "program": "our DFT code", "energy_above_hull_meV_per_atom": 0, "magnetic_order": "none"}, "notes_on_the_results": {"notes": ["VASP then ran DD-RSH-CAM on four of the defect's structures and on the perfect cell, with the atoms held. Those are the states that were stable in r²SCAN or might become so, with any other spin that lay lowest in PBEsol but that neither of the two could hold, and the hybrid hasn't tested any other charge. The valence-band top is the perfect cell's highest level, moved by r²SCAN's step from its k-point to the true top, and the gap of 6.3 eV is DD-RSH-CAM's by our DFT code. These values leave out spin–orbit coupling, which narrows the ground state's gap by 0.22 eV. DD-RSH-CAM's share of exact exchange falls from 100% at short range to 32% at long range, which is the inverse of the crystal's electronic permittivity, and is half way between at 0.4 Å. Our DFT code then ran each of VASP's DD-RSH-CAM supercells again, with its own PAW files, starting from VASP's spins, and sought no other spin. The hybrid's energies and forces, the potentials for its size corrections and the perfect cell's levels are all our DFT code's. VASP's runs give only the shapes and heights of the defect's orbitals, which decide whether a state counts, and the atoms' shares of the spin.", "As the Fermi level rises through the gap, the defect's charge goes from +1 to 0. (+1/0) lies 4.87 eV above the valence-band top and 1.45 eV below the conduction-band bottom. No negative state was found to be stable in the gap (but no starting structure put a second electron into the first one's distortion).", "Counting from the valence-band top, the study from r²SCAN's energies, in HSE06's gap of 4.8 eV, has (+1/0) at 3.43 eV. That puts (+1/0) 1.40 eV below HSE06's conduction-band bottom. That study's energy at a charge of 0 isn't plain r²SCAN's, whose self-interaction tends to spread a carrier. The trapped electron's energy is taken from its orbital, as calculated in the same structure without that carrier. Not all of that study's levels are settled. That study's figures are by VASP.", "At a charge of +1, it has 4 O at 1.78 to 1.83 Å, where Al had 4 O at 1.71 to 1.76 Å. At a charge of 0, with one unpaired electron and 98% of the atoms' spin on one Ti, it has 4 O at 1.86 to 1.94 Å, where Al had 4 O at 1.71 to 1.76 Å, and lies 0.3 Å off the site.", "At a charge of +1, DD-RSH-CAM leaves a force of 0.9 eV/Å, net of any in the perfect cell, on an atom, so that state might gain up to some tenths of an eV by relaxing. With self-interaction taken out, the study in r²SCAN traps an electron 1.40 eV from the conduction-band bottom, at a charge of 0. Methods can differ by half an eV or more on such a carrier, even on one structure.", "The remaining notes are on the crystal's structure and ground state.", "The crystal's relaxation began in space group P2_1/c with 28 atoms in the primitive cell, and ended within 0.03 Å of the higher symmetry of space group Pnma.", "Learned potentials relaxed some other structures of this formula and put them higher, and DFT didn't calculate them, so one may still be lower."]}, "run_times": {"this_property": ["Our DFT code, r²SCAN DFPT permittivity and Born charges with their ground state (28 atoms, 24 k-points, further k-points of its own for the field's response): 28 s on 16 vCPUs (AMD EPYC).", "Our DFT code, RPA@r²SCAN dielectric matrix at one q-point with its ground state (28 atoms, 2 k-points, 1,759 empty bands, 150 eV screening cutoff): 78 s on 16 vCPUs (Intel Xeon).", "Our DFT code, DD-RSH-CAM single point (28 atoms, 18 k-points): 2.5 min on 16 vCPUs (Intel Xeon).", "Our DFT code, DD-RSH-CAM's screened stand-in single point with band energies (28 atoms, 18 k-points, bands at 1 k-point): 3.8 min on 16 vCPUs (Intel Xeon).", "Our DFT code, r²SCAN single point (28 atoms, 24 k-points): 19 s on 4 vCPUs (Intel Xeon).", "Our DFT code, r²SCAN single point (28 atoms, 90 k-points): 19 s on 16 vCPUs (Intel Xeon).", "Our DFT code, HSE06 single point (28 atoms, 18 k-points): 2.0 min on 16 vCPUs (Intel Xeon).", "Our DFT code, r²SCAN single point with band energies (28 atoms, 54 k-points, bands at 4 k-points): 13 s on 16 vCPUs (Intel Xeon).", "Our DFT code, r²SCAN DFPT Γ-point phonons, permittivity and Born charges with their ground state (28 atoms, 24 k-points, further k-points of its own for the field's response): 62 s on 16 vCPUs (AMD EPYC).", "pydefect, finite-size charge corrections, 26 runs: 2 to 5 s each on 4 vCPUs, summing to 75 s.", "Our DFT code, DD-RSH-CAM single point of a supercell, 5 runs (56 atoms, 1 k-point): from 4.3 min to 17 min (spin-polarised) on 4 vCPUs (Intel Xeon), summing to 47 min.", "Its runs, timed or not, include those on the perfect crystal, and the semilocal search for the defect's structures."]}}